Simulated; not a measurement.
{"formula": "MgTe", "space_group": "P6_3/mmc", "property": "point defect", "of": {"defect": "Te vacancy"}, "method": {"name": "DD-RSH-CAM supercell at one k-point, with the atoms held where r²SCAN+rVV10 left them after a search in PBEsol, and corrected for its size", "program": "VASP 6.6.1, with our DFT code for the band gap and the permittivities, and pydefect 0.10.1 for the correction", "known_error": "Seven anion vacancies' levels were 0.2 eV from measured ones on average."}, "notes": ["Charges from +2 to 0 were calculated, in a supercell of 48 atoms whose images lie 10.8 Å apart. There, at one mean-value k-point, away from Γ, VASP relaxed seven defect structures with PBEsol, and then, with r²SCAN+rVV10, the best at each charge that the defect held. A relaxation stops, often at its first step in the second functional, once it is predicted to gain under 4 meV more in the first or 8 meV in the second, and that gain is counted. One that runs out of steps may have up to 50 meV left. The size correction (after Kumagai and Oba) uses a static permittivity of 16.5 to 19.9 by axis.", "The remaining notes are on the crystal's structure and ground state.", "The gap in r²SCAN+rVV10 is typically 20 to 30% too narrow, by our tests.", "With spin–orbit coupling a gap in r²SCAN+rVV10 is usually too narrow, so it needn't be nearer the real one than the gap without."], "caution": "Some of these results are doubtful; see the notes after them.", "structure": {"cell": {"a": 4.191, "c": 6.839}, "sites": [["Mg", "2a", 0, 0, 0], ["Te", "2c", "1/3", "2/3", 0.25]], "relaxed_in": "r²SCAN+rVV10", "starting_structure": "a calculated one from the Open Quantum Materials Database"}, "values": {"host_band_gap_eV": 1.68, "stable_charges": [2, 1, 0], "further_charges_may_be_stable": true, "transition_levels": [{"charges": "+2/+1", "above_valence_band_eV": 1.54, "below_conduction_band_eV": 0.13}, {"charges": "+1/0", "above_valence_band_eV": null, "below_conduction_band_eV": null}]}, "ground_state": {"method": "r²SCAN+rVV10", "program": "our DFT code", "energy_above_hull_meV_per_atom": 23, "magnetic_order": "none"}, "notes_on_the_results": {"notes": ["VASP then ran DD-RSH-CAM on three of the defect's structures and on the perfect cell, with the atoms held. Those are the states that were stable in r²SCAN or might become so, and the hybrid hasn't tested any other charge. The valence-band top is the perfect cell's highest level, moved by r²SCAN's step from its k-point to the true top, and the gap of 1.7 eV is DD-RSH-CAM's by our DFT code. These values leave out spin–orbit coupling, which narrows the ground state's gap by 0.25 eV. DD-RSH-CAM's share of exact exchange falls from 100% at short range to 13% at long range, which is the inverse of the crystal's electronic permittivity, and is half way between at 0.4 Å.", "As the Fermi level rises through the gap, the defect's charge goes from +2 to +1, then 0. (+2/+1) lies 1.54 eV above the valence-band top and 0.13 eV below the conduction-band bottom. (+1/0) isn't settled: at a charge of 0, a further electron may well be held like the one before it, but this method can't show by how much. It isn't known whether the defect can turn negative.", "Counting from the valence-band top, the study from r²SCAN+rVV10's energies, in HSE06's gap of 1.5 eV, has (+2/+1) at 1.38 eV; (+1/0) not settled. That puts (+2/+1) 0.13 eV below HSE06's conduction-band bottom.", "At a charge of +2, its 6 nearest Mg (at first 2.96 Å away) move about 0.2 Å outwards. At a charge of +1, with one unpaired electron, its 6 nearest Mg (at first 2.96 Å away) move about 0.05 Å outwards.", "These further numbers aren't settled. By DD-RSH-CAM's own states, at +2, +1 and 0, (+1/0) lies 0.06 eV inside the conduction band.", "The remaining notes are on the crystal's structure and ground state.", "The crystal lies 23 meV per atom above another structure of this formula, a measured one (COD 1538744) in space group P6_3mc."]}, "run_times": {"this_property": ["Our DFT code, r²SCAN DFPT permittivity and Born charges with their ground state (4 atoms, 196 k-points, 600-point k-mesh for the density and further k-points of its own for the field's response): 27 s on 4 vCPUs (AMD EPYC).", "Our DFT code, RPA@r²SCAN dielectric matrix at one q-point with its ground state (4 atoms, 2×2×2 k-mesh, 934 empty bands, 150 eV screening cutoff): 8 s on 16 vCPUs (AMD EPYC).", "Our DFT code, DD-RSH-CAM single point (4 atoms, 196 k-points): 18 s on 16 vCPUs (AMD EPYC).", "Our DFT code, DD-RSH-CAM's screened stand-in single point with band energies (4 atoms, 196 k-points, bands at 2 k-points): 28 s on 16 vCPUs (AMD EPYC).", "Our DFT code, r²SCAN single point, 2 runs (4 atoms): 4 s (144 k-points) and 6 s (486 k-points) on 4 vCPUs (AMD EPYC).", "Our DFT code, r²SCAN single point with band energies, 3 runs (4 atoms): from 3 s (144 k-points, bands at 21 k-points) to 7 s (144 k-points, bands at 65 k-points) on 4 vCPUs (AMD EPYC), summing to 15 s.", "Our DFT code, HSE06 single point with band energies (4 atoms, 196 k-points, bands at 2 k-points): 23 s on 16 vCPUs (AMD EPYC).", "Our DFT code, r²SCAN DFPT Γ-point phonons, permittivity and Born charges with their ground state (4 atoms, 196 k-points, 600-point k-mesh for the density and further k-points of its own for the field's response): 49 s on 4 vCPUs (AMD EPYC).", "pydefect, finite-size charge corrections, 8 runs: 2 to 3 s each on 4 vCPUs (AMD EPYC), summing to 17 s.", "Its runs, timed or not, include those on the perfect crystal, and the semilocal search for the defect's structures."]}}